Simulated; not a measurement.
{"fragment": "Hf(MeCp)2", "formula": "HfC12H14", "abbreviations": {"MeCp": "methylcyclopentadienyl, C6H7"}, "face": "HfN(100)", "about": "Part of a network of reactions for the thermal atomic layer deposition of HfN on itself. The slab was cut from the crystal at rev-vdW-DF2's lattice (a = 4.529 Å), and is 6.9 Å thick, with its lowest 50% of atoms held and Hf and N outermost. In rev-vdW-DF2 it had the lowest surface energy of 6 endings with the film's own formula, of 6 low-index faces that aren't polar, each in its smallest cell. In rev-vdW-DF2's tests of this slab with Cl, CO and an adatom, a finer k-mesh than the energies' moved an energy of adsorption by up to 0.02 eV (1.1%), a wider cell (where the site was the same) by 0.01 eV (0.6%), and more held layers by 0.07 eV (3.0%), where the percentages are of those energies' mean size. Its low work function can bring the program's warning of density in the vacuum, but 7.5 Å more vacuum moved the energies of NH₃, NH₂ and Br by at most 0.001 eV (0.1% of their binding). Vibrations are taken on a rigid slab, so by the reduced mass the stretch of a bond to one of its N, other than H's, can be a quarter or more too low.", "method": "Plane-wave PAW DFT. rev-vdW-DF2 made the structures and vibrations, from starts that learned potentials proposed, and r²SCAN+rVV10, optB88-vdW and RPBE are single points on those structures. optB88-vdW is close kin to rev-vdW-DF2, so their agreement shows little, and RPBE has no dispersion, so it binds large fragments too weakly. A star marks what is adsorbed. Each fragment is alone in its cell on a clean face, where a film that grows is crowded and rough. Energies are electronic, with no zero-point energy unless they say so. The slab is Hf60N60, with its lowest 60 atoms held, in a cell of 1.54 nm² by 27.5 Å, with a dipole correction. Its k-mesh is 2×2 shifted for structures and 3×3 shifted for energies, which are extrapolated from a Gaussian smearing of 0.2 eV. Each energy had a search for lower electronic states. rev-vdW-DF2's also tested for a magnet, and the other methods have spin only where it found one. Free molecules and solids were relaxed in rev-vdW-DF2 too, in cells and meshes of their own, and each method has one cutoff for them and the slab. Atoms count as bonded within 1.22 times the sum of their covalent radii plus 0.1 Å, and hollows of different stacking aren't told apart. Wavenumbers are with the slab held still, so by the reduced mass the stretch of a bond to one of its atoms is too low, by up to about half where that atom is much the lighter.", "search": "The learned potential PET-MAD relaxed 112 starts, which were made by docking it at random sites. It then tried 96 changes to the lowest. Another learned potential relaxed 144 more starts. DFT relaxed 4 of the proposed structures.", "known_errors": ["Against 9 binding energies of H, O and small molecules on Ru, Rh and Ir, derived from measurements, the mean absolute error was 0.33 eV (29% of the mean size) in rev-vdW-DF2, 0.49 (43%) in r²SCAN+rVV10, 0.33 (29%) in optB88-vdW and 0.29 (25%) in RPBE. In rev-vdW-DF2, all of them were too strong. RPBE's error is mostly that of NH₃ and two alkanes, which it binds too weakly or not at all. In rev-vdW-DF2, 7 differences between them of over 0.2 eV (0.61 on average) were 25% off, and 100% had the right sign. So rev-vdW-DF2 missed our pass mark (0.2 eV and 25%, with differences under 50% off and 85% right in sign). Trends between faces are barely tested. No measured case had a halogen, a precursor or a large ligand, or was on Mo or a compound.", "In all 26 whole reactions that were checked against tabulated enthalpies (of metal halides, carbonyls and RuO₄), all four methods put the way from the gaseous precursor to the film too far uphill, by a mean 1.6 to 1.9 eV a molecule (47% to 57% of the mean size). Their spread doesn't show this error, and how it's shared among the steps is unknown.", "A random 75 early fragments were searched again, about three times as hard and from another seed. In rev-vdW-DF2 that found a state over 0.1 eV lower (3% of a mean formation energy) in 6 of them, by at most 0.8 eV. The larger ones among them had had about 50 to 65 starts on PET-MAD, where later ones have 112."], "first_starts_that_became_something_else_on_PET-MAD": {"Hf([CH3][C]1[CH][CH]2[CH][CH]12)(MeCp)*": 1, "HfH(cyclo[C(CH3)CHCCHCH])(MeCp)*": 1, "HfH(cyclo[C(CH3)CCHCHCH])(MeCp)*": 1}, "formation_energy_eV": {"reaction": "Hf(solid) + 12 CH4(g) → Hf(MeCp)2* + 17 H2(g)", "rev-vdW-DF2": 9.96, "r²SCAN+rVV10": 11.07, "optB88-vdW": 9.73, "RPBE": 13.56, "range": "3.83 eV, 35% of their mean size (1.34 eV without RPBE)", "signs": "agree"}, "in_rev-vdW-DF2": {"bonded": "Hf to 4 Hf and 1 N; C to 1 Hf (×2); H to 1 Hf (×2)", "bonds_to_the_slab_Å": {"Hf1–N(s)": [2.21], "Hf1–Hf(s)": [3.29, 3.29, 3.3, 3.31], "C9–Hf(s)": [2.5], "H10–Hf(s)": [2.22], "C22–Hf(s)": [2.5], "H23–Hf(s)": [2.22]}, "own_bonds_Å": {"Hf1–C6": 2.69, "C2–C6": 1.5, "Hf1–C7": 2.54, "C6–C7": 1.41, "Hf1–C9": 2.42, "C7–C9": 1.45, "Hf1–C11": 2.46, "C9–C11": 1.46, "Hf1–C13": 2.64, "C6–C13": 1.42, "C11–C13": 1.41, "Hf1–C19": 2.69, "C15–C19": 1.5, "Hf1–C20": 2.54, "C19–C20": 1.41, "Hf1–C22": 2.42, "C20–C22": 1.45, "Hf1–C24": 2.46, "C22–C24": 1.46, "Hf1–C26": 2.64, "C19–C26": 1.42, "C24–C26": 1.41}, "bader_charge_e": -0.18, "bader_charges_e": {"Hf1": 1.39, "C2": 0.04, "C6": -0.08, "C7": -0.18, "C9": -0.4, "C11": -0.19, "C13": -0.11, "C15": 0.04, "C19": -0.08, "C20": -0.18, "C22": -0.4, "C24": -0.19, "C26": -0.11}, "work_function_eV": {"clean": 2.87, "with_it": 2.74}, "d_band_centre_of_the_bonded_atoms_when_clean_eV": 1.44, "largest_move_of_a_slab_atom_Å": 0.13, "wavenumbers_cm-1": "34 49 56 78 85 111 119 125 153 159 161 178 196 220 236 272 277 329 334 344 346 583 584 590 591 625 625 700 703 727 740 802 804 848 856 866 873 918 920 950 951 990 992 1015 1016 1018 1018 1039 1042 1191 1191 1216 1217 1287 1288 1356 1357 1359 1361 1371 1374 1435 1435 1452 1453 1481 1483 2886 2889 2933 2933 2981 2982 3016 3017 3131 3133 3138 3140 3152 3153", "poses_and_their_eV_above_it_on_the_structures_mesh": [["Hf to 4 Hf and 1 N; C to 1 Hf (×2); H to 1 Hf (×2)", 0.0], ["Hf to 4 Hf and 1 N; C to 1 Hf (×2); H to 1 Hf (×2)", 0.02]], "structure_Å": "Hf1 0.00 0.00 2.29; C2 0.22 2.42 5.19; H3 1.23 2.54 4.76; H4 0.31 1.89 6.15; H5 -0.17 3.43 5.41; C6 -0.70 1.71 4.25; C7 -1.08 2.20 2.98; H8 -0.78 3.16 2.55; C9 -2.05 1.29 2.41; H10 -2.93 1.67 1.86; C11 -2.22 0.19 3.35; H12 -2.97 -0.59 3.28; C13 -1.41 0.50 4.47; H14 -1.33 -0.10 5.37; C15 -0.21 -2.41 5.20; H16 -0.30 -1.88 6.16; H17 -1.23 -2.52 4.78; H18 0.16 -3.42 5.41; C19 0.70 -1.71 4.25; C20 1.07 -2.20 2.98; H21 0.78 -3.15 2.56; C22 2.04 -1.29 2.41; H23 2.92 -1.67 1.86; C24 2.22 -0.19 3.35; H25 2.97 0.59 3.27; C26 1.42 -0.50 4.47; H27 1.34 0.11 5.37; Hf(s) -1.20 -1.99 -0.03; Hf(s) 1.20 1.99 -0.03; Hf(s) 1.97 -1.17 -0.09; Hf(s) -1.97 1.17 -0.09; N(s) 0.00 0.00 0.08"}, "run_times": ["a search for a fragment's poses with the learned potential PET-MAD (147 atoms): 1,608 s on 16 vCPUs (Intel Xeon).", "relaxations with a learned potential, and not DFT (147 atoms): 52 s on one shared H100.", "rev-vdW-DF2 relaxation of a slab, 5 runs (120 to 147 atoms): 125 to 1,967 s each on 16 vCPUs (AMD EPYC, Intel Xeon).", "a run of the DFT code that needed more memory, 2 runs (120 to 147 atoms): 263 to 345 s each on 16 vCPUs (AMD EPYC).", "rev-vdW-DF2 single point on a slab, with a search for lower electronic states, 2 runs (120 to 147 atoms): 1,102 to 1,635 s each on 32 vCPUs (Intel Xeon).", "r²SCAN+rVV10 single point on a slab, with a search for lower electronic states, 2 runs (120 to 147 atoms): 501 to 994 s each on 16 vCPUs (AMD EPYC, Intel Xeon).", "optB88-vdW single point on a slab, with a search for lower electronic states, 2 runs (120 to 147 atoms): 323 to 486 s each on 16 vCPUs (Intel Xeon).", "RPBE single point on a slab, with a search for lower electronic states, 2 runs (120 to 147 atoms): 226 to 404 s each on 16 vCPUs (Intel Xeon).", "rev-vdW-DF2 single point on a slab, with a search for lower electronic states (120 atoms): 122 s on 16 vCPUs (AMD EPYC).", "rev-vdW-DF2 force constants of an adsorbate by finite differences in the DFT code, 5 runs (147 atoms): 1,660 to 2,088 s each on 16 vCPUs (AMD EPYC, Intel Xeon)."]}